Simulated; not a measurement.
{"formula": "Sr2Zr7O16", "space_group": "R-3", "property": "point defect", "of": {"defect": "O vacancy", "site": ["O", "6c", 0, 0, 0.4283]}, "method": {"name": "DD-RSH-CAM supercell at one k-point, with the atoms held where r²SCAN left them after a search in PBEsol, and corrected for its size", "program": "VASP 6.6.1, with our DFT code for the band gap and the permittivities, and pydefect 0.10.1 for the correction", "known_error": "Seven anion vacancies' levels were 0.2 eV from measured ones on average."}, "notes": ["A charge more negative than −2 would be unusual for this defect, and isn't counted.", "The remaining notes are on the crystal's structure and ground state.", "The gap in r²SCAN is typically 20 to 30% too narrow, by our tests."], "caution": "Some of these results are doubtful; see the notes after them.", "structure": {"cell": {"a": 6.417, "c": 26.833}, "sites": [["Sr", "6c", 0, 0, 0.3335], ["Zr", "3a", 0, 0, 0], ["Zr", "18f", 0.0015, 0.3715, 0.885], ["O", "6c", 0, 0, 0.2367], ["O", "6c", 0, 0, 0.4283], ["O", "18f", 0.0057, 0.2802, 0.9577], ["O", "18f", 0.0135, 0.2898, 0.1367]], "relaxed_in": "r²SCAN", "starting_structure": "a calculated one from the Materials Project"}, "values": {"host_band_gap_eV": 6.83, "stable_charges": null, "transition_levels": [{"charges": "+2/0", "above_valence_band_eV": 5.05, "below_conduction_band_eV": 1.78}, {"charges": "0/-2", "above_valence_band_eV": null, "below_conduction_band_eV": null}]}, "ground_state": {"method": "r²SCAN", "program": "our DFT code", "energy_above_hull_meV_per_atom": 0, "magnetic_order": "none"}, "notes_on_the_results": {"notes": ["Charges from +2 to −4 were calculated, in a supercell of 75 atoms whose images lie 9.7 Å apart. There, at one mean-value k-point, away from Γ, VASP relaxed 17 defect structures with PBEsol, and then, with r²SCAN, the best at each charge that the defect held. A relaxation stops, often at its first step in the second functional, once it is predicted to gain under 4 meV more in the first or 8 meV in the second, and that gain is counted. One that runs out of steps may have up to 50 meV left. The size correction (after Kumagai and Oba) uses a static permittivity of 20 to 22 by axis. Of three sites it is on the one that is lowest at a charge of +2, by 1.01 and 1.26 eV in PBEsol. Its other charges were started only there, and on another site its levels may differ. Of the four sites that O has, only three were calculated.", "VASP then ran DD-RSH-CAM on seven of the defect's structures and on the perfect cell, with the atoms held. Those are the states that were stable in r²SCAN or might become so, and the hybrid hasn't tested any other charge. The valence-band top is the perfect cell's highest level, moved by r²SCAN's step from its k-point to the true top, and the gap of 6.8 eV is DD-RSH-CAM's by our DFT code. DD-RSH-CAM's share of exact exchange falls from 100% at short range to 22% at long range, which is the inverse of the crystal's electronic permittivity, and is half way between at 0.3 Å. Where a band edge is made of d levels whose shell isn't full, DD-RSH-CAM's gap can be far too wide: by 1 to 3 eV in the monoxides from MnO to NiO (Liu et al., 2020, J. Phys.: Condens. Matter 32, 015502). In our tests it is 0.7 eV too wide in TiO₂, whose shell is empty, and in LiCoO₂, whose cobalt has no moment, it is 6.5 eV where HSE06 gives 4.2.", "The study in r²SCAN has these doubts. At a charge of −2, but for the move of the conduction-band bottom to HSE06's, electrons are bound hardly more deeply than in the perfect crystal, if at all, and may lie on the host. So that charge isn't counted. At a charge of −4, but for the move of the conduction-band bottom to HSE06's, electrons are bound hardly more deeply than in the perfect crystal, if at all, and may lie on the host. So that charge isn't counted. Whether a charge more negative than 0 is stable isn't known, since that turns on an energy that this method can't give. The hybrid ran only on its structures, so a level beside a charge of −2 and −4 isn't settled here either.", "As the Fermi level rises through the gap, the defect's charge seems to go from +2 to 0, then −2, then −4. (+2/0) lies 5.05 eV above the valence-band top and 1.78 eV below the conduction-band bottom. It takes more than one electron at once (negative U), and there the charge +1 lies 0.15 eV higher. (0/−2) isn't settled, and came out 5.46 eV above the valence-band top and 1.36 eV below the conduction-band bottom. It takes more than one electron at once, but there the charge −1 lies 0.07 eV higher, so near that a negative U isn't shown. (−2/−4) isn't settled, and came out 5.98 eV above the valence-band top and 0.84 eV below the conduction-band bottom. It takes more than one electron at once (negative U), and there the charge −3 lies 0.24 eV higher.", "Counting from the valence-band top, the study from r²SCAN's energies, in HSE06's gap of 5.7 eV, has (+2/0) at 4.13 eV; (0/−2) at 4.54 eV; (−2/−4) at 5.03 eV. That puts (+2/0) 1.54 eV, (0/−2) 1.13 eV and (−2/−4) 0.63 eV below HSE06's conduction-band bottom. Not all of that study's levels are settled.", "At a charge of +2, its 3 nearest Zr (at first 2.11 Å away) move about 0.2 Å outwards, its 3 nearest O (at first 2.52 Å away) move about 0.35 Å inwards, and its nearest Sr (at first 2.54 Å away) moves about 0.1 Å outwards. At a charge of 0, its 3 nearest Zr (at first 2.11 Å away) move about 0.05 Å inwards, its 3 nearest O (at first 2.52 Å away) move about 0.05 Å inwards, and its nearest Sr (at first 2.54 Å away) moves about 0.05 Å outwards. At a charge of −2, its 3 nearest Zr (at first 2.11 Å away) move about 0.15 Å inwards, its 3 nearest O (at first 2.52 Å away) move by under 0.05 Å on average, and its nearest Sr (at first 2.54 Å away) moves about 0.05 Å outwards. At a charge of −4, its 3 nearest Zr (at first 2.11 Å away) move about 0.15 Å inwards, its 3 nearest O (at first 2.52 Å away) move by under 0.05 Å on average, and its nearest Sr (at first 2.54 Å away) moves about 0.05 Å outwards.", "At a charge of −4 the defect has more electrons than its kind usually holds. The extra electrons may be trapped on the host's atoms beside it, and no run shows whether they would be lower if trapped far away."]}, "run_times": {"this_property": ["Our DFT code, r²SCAN DFPT permittivity and Born charges with their ground state (25 atoms, 32 k-points, further k-points of its own for the field's response): 13 s on 16 vCPUs (AMD EPYC).", "Our DFT code, RPA@r²SCAN dielectric matrix at one q-point with its ground state (25 atoms, 4 k-points, 1,331 empty bands, 150 eV screening cutoff): 28 s on 16 vCPUs (AMD EPYC).", "Our DFT code, DD-RSH-CAM single point (25 atoms, 25 k-points): 53 s on 16 vCPUs (AMD EPYC).", "Our DFT code, DD-RSH-CAM's screened stand-in single point with band energies (25 atoms, 25 k-points, bands at 3 k-points): 2.8 min on 16 vCPUs (Intel Xeon).", "Our DFT code, r²SCAN single point (25 atoms, 32 k-points): 5 s on 4 vCPUs (AMD EPYC 9R45).", "Our DFT code, HSE06 single point with band energies (25 atoms, 25 k-points, bands at 3 k-points): 96 s on 16 vCPUs (AMD EPYC).", "Our DFT code, r²SCAN single point with band energies (25 atoms, 81 k-points, bands at 4 k-points): 15 s on 4 vCPUs (Intel Xeon 6975P-C).", "Our DFT code, r²SCAN DFPT Γ-point phonons, permittivity and Born charges with their ground state (25 atoms, 32 k-points, further k-points of its own for the field's response): 51 s on 16 vCPUs (AMD EPYC).", "pydefect, finite-size charge corrections, 27 runs: 2 to 5 s each on 4 vCPUs, summing to 62 s.", "Its runs, timed or not, include those on the perfect crystal, and the semilocal search for the defect's structures."]}}